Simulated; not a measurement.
{"formula": "NaThON", "space_group": "R-3m", "property": "band gap", "method": {"name": "HSE06, without phonons or spin–orbit coupling, but for the values that name the coupling", "program": "dft", "known_error": "In our tests on 150 semiconductors to which it gave 1 to 4 eV, HSE06 missed the measured gap by 0.3 eV on average, and was up to about 1 eV too narrow in ionic ones."}, "notes": ["HSE06's band edges were sought on its k-mesh, at points where the ground state's bands lie at or near their edges, and where its own levels pointed to a narrower gap. So a place that symmetry doesn't fix is usually taken from those bands, and is only rough.", "The change that spin–orbit coupling makes to the gap is from HSE06 made self-consistent with it.", "In our tests on 16 gaps under 4 eV, HSE06 with the coupling was 0.2 eV narrower than measured on average, and it can be 1 eV narrower in an ionic crystal.", "Coordinates of k are in the reciprocal axes of the conventional cell."], "structure": {"cell": {"a": 3.926, "c": 27.671}, "sites": [["Na", "6c", 0, 0, 0.1958], ["Th", "6c", 0, 0, 0.3869], ["O", "6c", 0, 0, 0.1099], ["N", "6c", 0, 0, 0.3006]], "relaxed_in": "r²SCAN", "starting_structure": "a calculated one from the Alexandria database"}, "values": {"band_gap_eV": 2.35, "gap_type": "indirect", "valence_top_at": "near k = (0.33, 0.33, 0)", "conduction_bottom_at": "Γ", "least_direct_gap_eV": 3.26, "least_direct_gap_at": "near k = (0.33, 0.33, 0)", "band_gap_with_spin_orbit_eV": 2.27, "least_direct_gap_with_spin_orbit_eV": 3.2}, "ground_state": {"method": "r²SCAN", "program": "dft", "energy_above_hull_meV_per_atom": 81, "band_gap_eV": 1.75, "band_gap_with_spin_orbit_eV": 1.68, "magnetic_order": "none"}, "run_times": {"this_property": ["HSE06 single point with band energies, 2 runs (8 atoms): 10 s (49 k-points, bands at 1 k-point) and 15 s (100 k-points, bands at 2 k-points) on 16 vCPUs (Intel Xeon).", "HSE06+SOC single point with band energies (8 atoms, 49 k-points, bands at 1 k-point): 1.8 min on 16 vCPUs (Intel Xeon).", "Together these used 35 vCPU-minutes."]}}